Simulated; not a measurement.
{"formula": "Sc2RhPt", "space_group": "P4/mmm", "property": "orbital make-up of the electronic states", "method": {"name": "r²SCAN, with Löwdin's projections of the states", "program": "our DFT code", "known_error": "In our tests on 61 crystals, our DFT code and VASP agreed within 0.05 eV on a centre and 1 point on a share nine times in ten, but another choice of orbitals often changes a share by 10 to 60% of itself, and typically moves a centre by 0.1 eV, or by 0.3 for an early metal's d and 0.7 for a metal's p."}, "notes": ["Our DFT code projects the states on free atoms' orbitals, made orthogonal by Löwdin's method, and our own script averages over energy, so counts and shares are approximate.", "A shell's centre is the mean energy of the middle 80% of its filled states, over all its element's atoms, and its marks are the means around their 10% and 90% points. Its count includes its share of the bonds, so a formally empty shell has one too.", "Energies are from the Fermi level, and states are counted down to −12 eV, or −17 for Sc 3d. A shell may have gaps between its marks, so its centre is a mean and needn't be a level. Weight in a distant band can pull a mark far out, and the centre too.", "Densities of states are of both spins, and are converged to about 5%, except beside narrow peaks and in dips. Those at the Fermi level are averaged over about 0.1 eV, so beside a steep edge they take in its tail.", "The rest of the states lies in shells that aren't named, such as most elements' outer s, or in no orbital, as between the atoms. Most metals' empty p shells aren't projected on, so their neighbours' counts and shares take in part of that weight.", "The d shell of Sc is wide enough to take in part of the neighbours' states, so its weight in the filled states and at the Fermi level can be too high.", "These states are calculated without spin–orbit coupling, which would split Pt 5d."], "caution": "The crystal's structure or ground state is in some doubt; see the notes after the results.", "structure": {"cell": {"a": 3.234, "c": 6.556}, "sites": [["Sc", "2g", 0, 0, 0.2464], ["Rh", "1c", 0.5, 0.5, 0], ["Pt", "1d", 0.5, 0.5, 0.5]], "relaxed_in": "r²SCAN", "starting_structure": "a calculated one from the Alexandria database"}, "values": {"filled_shells": {"Sc 3d": {"electrons_per_atom": 1.8, "centre_eV": -2.96, "lower_mark_eV": -4.9, "upper_mark_eV": -0.6}, "Rh 4d": {"electrons_per_atom": 8.5, "centre_eV": -2.97, "lower_mark_eV": -4.2, "upper_mark_eV": -1.9}, "Pt 5d": {"electrons_per_atom": 9.0, "centre_eV": -3.92, "lower_mark_eV": -5.0, "upper_mark_eV": -2.3}}, "states_at_the_fermi_level_per_eV_per_atom": 0.48, "mean_states_per_eV_per_atom_in_ranges_from_the_fermi_level": {"−1.5 to 0 eV": 0.38, "−0.3 to 0 eV": 0.46, "0 to 0.3 eV": 0.61, "0 to 1.5 eV": 0.96}, "shares_at_the_fermi_level_percent": {"Sc 3d": 38, "Rh 4d": 22, "Pt 5d": 12, "the rest": 28}, "states_at_the_fermi_level_per_eV_per_atom_of_its_element": {"Sc 3d": 0.37, "Rh 4d": 0.42, "Pt 5d": 0.24}}, "ground_state": {"method": "r²SCAN", "program": "our DFT code", "energy_above_hull_meV_per_atom": 15, "magnetic_order": "none"}, "notes_on_the_results": {"notes": ["Within 1.5 eV of the Fermi level the density of states, per eV and atom and averaged over about 0.1 eV, is highest (1.69) at the upper end of that range. Within 1.5 eV of the Fermi level it is lowest (0.23) at −0.65 eV.", "The remaining notes are on the crystal's structure and ground state.", "Learned potentials relaxed some other structures of this formula and put them higher, and DFT didn't calculate them, so one may still be lower."]}, "run_times": {"this_property": ["Our DFT code, r²SCAN single point with density of states (4 atoms, 726 k-points, 4,000-point k-mesh for the density of states): 20 s on 4 vCPUs (AMD EPYC)."]}}